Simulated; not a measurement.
{"step": "CH3NC(CH3)NCH* → CH3NC(CH3)N* + CH*", "face": "NiAl(100)", "about": "Part of a network of reactions for the thermal atomic layer deposition of NiAl on itself. The slab was cut from the crystal at rev-vdW-DF2's lattice (a = 2.881 Å), and is 8.6 Å thick, with its lowest 57% of atoms held and Al outermost. In rev-vdW-DF2 its surface energy is 26% above that of the lowest face that was tried, (110), at chemical potentials midway between those of the film's equilibria with its two neighbouring solids. In rev-vdW-DF2's tests of this slab with Cl, CO and an adatom, a finer k-mesh than the energies' moved an energy of adsorption by up to 0.02 eV (1.4%), a wider cell (where the site was the same) by 0.007 eV (0.4%), and more held layers by 0.03 eV (1.9%), where the percentages are of those energies' mean size.", "method": "Plane-wave PAW DFT in our DFT code. rev-vdW-DF2 made the structures and vibrations, from starts that learned potentials proposed, and r²SCAN+rVV10, optB88-vdW and RPBE are single points on those structures. optB88-vdW is close kin to rev-vdW-DF2, so their agreement shows little, and RPBE has no dispersion, so it binds large fragments too weakly. A star marks what is adsorbed. Each fragment is alone in its cell on a clean face, where a film that grows is crowded and rough. Energies are electronic, with no zero-point energy unless they say so. The slab is Al48Ni36, with its lowest 48 atoms held, in a cell of 1.00 nm² by 27.5 Å, with a dipole correction. Its k-mesh is 2×2 shifted for structures and 3×3 shifted for energies, which are extrapolated from a Gaussian smearing of 0.2 eV. Each energy had a search for lower electronic states. rev-vdW-DF2's also tested for a magnet, and the other methods have spin only where it found one. Wavenumbers are with the slab held still, so by the reduced mass the stretch of a bond to one of its atoms is too low, by up to about half where that atom is much the lighter. Reactants and products are each at their lowest found, and apart, from runs that aren't among those timed here. Atoms count as bonded within 1.22 times the sum of their covalent radii plus 0.1 Å, and hollows of different stacking aren't told apart.", "search": "The learned potential PET-MAD began 18 scans and 40 guesses with the bonds half made, and refined the lowest, which it also tried at 24 other places. Another learned potential climbed from 32 copies of the lowest tops. DFT tried 2 of the lowest paths, and a lower one may exist. Moves between sites and conformers are taken to be faster than the step. One calculator jumped between all these structures, which is the likely cause of any warning on its trajectory's energy.", "known_errors": ["Against 15 barriers of small molecules on Ru, Rh, Ir and NiAl, derived from measurements (three are those of functionals that match molecular beams, one of them RPBE), the mean absolute error was 0.41 eV (46% of the mean size) in rev-vdW-DF2, 0.50 (55%) in r²SCAN+rVV10, 0.35 (39%) in optB88-vdW and 0.16 (18%) in RPBE. On average rev-vdW-DF2 put the 7 from the gas 0.56 eV (77%) too low, the 5 splittings on the surface 0.29 eV (31%) too low and the 3 recombinations 0.28 eV (22%) too high. In rev-vdW-DF2, 29 differences between them of over 0.2 eV (0.87 on average) were 58% off, and 86% had the right sign. So rev-vdW-DF2 missed our pass mark (0.2 eV and 25%, with differences under 50% off and 85% right in sign). RPBE met it. Trends between faces are barely tested. No measured case had a halogen, a precursor or a large ligand, or was on Mo or a silicide.", "A random 162 steps were searched again on PET-MAD alone, about three times as hard and from another seed. In rev-vdW-DF2 its top was over 0.1 eV lower (about 14% of a typical barrier) in 24, and that much higher in 11. Only 10 of the lower ones were converged saddles that lead to the products, and those were at most 0.5 eV lower.", "As a test of the program alone, VASP made r²SCAN+rVV10 single points on the same structures for 1099 steps of smaller fragments without spin. Its barriers differed from our DFT code's by a mean 0.004 eV (0.6% of their mean size), and by at most 0.03."], "outcome": "The top is a saddle that was converged on DFT's forces, with a negative curvature along its mode. DFT relaxations from its two sides gave the structures before and after it. Those could stop at 0.05 eV/Å, so either may be a shelf and no true minimum.", "top_above_the_reactants_eV": {"rev-vdW-DF2": 0.63, "r²SCAN+rVV10": 0.61, "optB88-vdW": 0.58, "RPBE": 0.67, "range": "0.09 eV, 14% of their mean size (0.05 eV without RPBE)"}, "reaction_energy_eV": {"rev-vdW-DF2": -1.32, "r²SCAN+rVV10": -1.49, "optB88-vdW": -1.4, "RPBE": -1.35, "range": "0.17 eV, 12% of their mean size (0.17 eV without RPBE)", "signs": "agree"}, "rates": {"about": "By transition-state theory, at kT/h over the highest in free energy of the top and the two sides, with no tunnelling, diffusion or count of equivalent paths. Where two fragments meet, a constant is per site, and is to be multiplied by both coverages. The adsorbate's atoms vibrate harmonically on a rigid slab, with imaginary modes and those under 50 cm⁻¹ raised to that, which understates the entropy of what is loosely bound.", "°C": [200, 300, 400], "forward": {"rev-vdW-DF2_zero_point_change_to_the_top_eV": -0.06, "rev-vdW-DF2_prefactor_over_the_top_at_300_°C_per_s": "3.5e+12", "log10_rate_constant_per_s": {"rev-vdW-DF2": [6.4, 7.5, 8.3], "r²SCAN+rVV10": [6.6, 7.7, 8.5], "optB88-vdW": [7.0, 8.0, 8.7], "RPBE": [6.0, 7.2, 8.0], "range": [1.0, 0.8, 0.7], "range_without_RPBE": [0.6, 0.5, 0.4]}}, "backward": {"rev-vdW-DF2_zero_point_change_to_the_top_eV": -0.02, "rev-vdW-DF2_prefactor_over_the_top_at_300_°C_per_s": "6.9e+12", "log10_rate_constant_per_s": {"rev-vdW-DF2": [-7.9, -4.2, -1.7], "r²SCAN+rVV10": [-9.4, -5.5, -2.8], "optB88-vdW": [-8.1, -4.4, -1.8], "RPBE": [-8.5, -4.8, -2.1], "range": [1.5, 1.3, 1.1], "range_without_RPBE": [1.5, 1.3, 1.1]}}}, "in_rev-vdW-DF2": {"apart": {"CH3NC(CH3)NCH*": "C to 2 Al; N to 2 Al; N to 1 Al", "CH3NC(CH3)N*": "N to 1 Al; N to 2 Al", "CH*": "C to 4 Al"}, "along_the_path": {"before": {"eV_against_the_top_on_the_structures_mesh": -0.55, "parting_C1–N3_Å": 1.53, "bonded": "C to 2 Al; N to 2 Al; N to 1 Al"}, "top": {"eV_against_the_top_on_the_structures_mesh": 0.0, "parting_C1–N3_Å": 2.1, "bonded": "C to 2 Al; N to 2 Al; N to 1 Al"}, "after": {"eV_against_the_top_on_the_structures_mesh": -0.94, "parting_C1–N3_Å": 2.73, "bonded": "C to 4 Al and 1 Ni; N to 2 Al; N to 1 Al"}}, "at_the_top": {"bonds_to_the_slab_Å": {"C1–Al(s)": [2.02, 2.03], "N3–Al(s)": [1.92, 1.99], "N9–Al(s)": [2.02]}, "own_bonds_Å": {"N3–C4": 1.37, "C4–C5": 1.5, "C4–N9": 1.34, "N9–C10": 1.47}, "bader_charge_e": -2.71, "bader_charges_e": {"C1": -1.25, "N3": -1.55, "C4": 0.95, "C5": 0.01, "N9": -1.33, "C10": 0.31}, "work_function_eV": {"clean": 4.22, "with_it": 3.24}, "largest_move_of_a_slab_atom_Å": 0.28, "wavenumbers_cm-1": "349i 58 95 123 143 163 217 250 282 343 352 423 475 567 586 616 707 829 849 980 1000 1060 1077 1121 1283 1339 1361 1407 1423 1432 1443 1459 2916 2940 2983 2999 3005 3009 3049", "structure_Å": "C1 0.00 0.00 1.42; H2 -0.04 -0.01 2.52; N3 1.68 -1.27 1.29; C4 2.37 -1.94 2.26; C5 2.42 -1.34 3.63; H6 3.43 -1.41 4.07; H7 2.12 -0.29 3.58; H8 1.73 -1.86 4.31; N9 2.99 -3.09 1.97; C10 3.67 -3.80 3.07; H11 3.94 -4.80 2.72; H12 3.01 -3.91 3.95; H13 4.60 -3.28 3.38; Al(s) -1.30 -0.73 0.06; Al(s) 0.24 1.53 0.11; Al(s) 2.58 -0.11 -0.05; Al(s) 1.00 -2.30 -0.19; Al(s) 3.35 -3.82 0.13"}}, "run_times": ["a search for a fragment's poses with the learned potential PET-MAD (97 atoms): 783 s on 16 vCPUs (AMD EPYC).", "a search for a step's saddles with the learned potential PET-MAD (97 atoms): 1,621 s on 16 vCPUs (AMD EPYC).", "rev-vdW-DF2 search for a saddle and its ends in our DFT code, with the learned potential PET-MAD choosing the steps (97 atoms): 1,014 s on 16 vCPUs (Intel Xeon).", "rev-vdW-DF2 relaxation of a slab in our DFT code (84 atoms): 53 s on 16 vCPUs (Intel Xeon).", "rev-vdW-DF2 single point on a slab in our DFT code, with a search for lower electronic states, 3 runs (84 to 97 atoms): 37 to 595 s each on 16 vCPUs (AMD EPYC, Intel Xeon).", "r²SCAN+rVV10 single point on a slab in our DFT code, with a search for lower electronic states, 2 runs (84 to 97 atoms): 130 to 180 s each on 16 vCPUs (AMD EPYC).", "optB88-vdW single point on a slab in our DFT code, with a search for lower electronic states, 2 runs (84 to 97 atoms): 53 to 73 s each on 16 vCPUs (AMD EPYC, Intel Xeon).", "RPBE single point on a slab in our DFT code, with a search for lower electronic states, 2 runs (84 to 97 atoms): 30 to 44 s each on 16 vCPUs (AMD EPYC, Intel Xeon).", "searches for saddles and their ends with a learned potential, and not DFT (97 atoms): 27 s on one shared H100.", "rev-vdW-DF2 force constants of an adsorbate by finite differences in our DFT code, 3 runs (97 atoms): 354 to 583 s each on 16 vCPUs (AMD EPYC)."]}